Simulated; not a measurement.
{"formula": "Na2PaPuSe4", "space_group": "P2/m", "property": "band gap", "method": {"name": "HSE06, without phonons or spin–orbit coupling", "program": "dft"}, "notes": ["HSE06 exaggerates a metal's splitting of the spins, and can make a half-metal of one that really has no such gap, or no moments.", "The calculation keeps the crystal's symmetry, so it could miss a gap that needs orbitals or charges to order, or atoms to pair.", "The remaining notes are on the crystal's structure and ground state.", "Few compounds of Pa have been made, so a missing competing phase is likelier than usual.", "A partly filled 5f shell has several states in r²SCAN, and a calculation can end in one that is up to 0.1 eV per atom above the lowest, with another gap and another ranking of the magnetic orders.", "The ground state's moments on protactinium and plutonium are the spins alone, without the orbital moments that spin–orbit coupling brings. The real moments on protactinium and plutonium, and their order, may be quite different, or they may vanish.", "r²SCAN puts the filled 5f levels of protactinium and plutonium too high and the empty ones too low, which can close a gap, and then makes its magnetic order unreliable.", "r²SCAN+rVV10 can give a metal moments that are too large, or that the real one lacks, and can choose the wrong order."], "caution": "Some of these results are doubtful; see the notes after them.", "values": {"band_gap_eV": 0.0, "gap_of_one_spin_eV": 3.13}, "structure": {"cell": {"a": 7.23, "b": 4.156, "c": 7.342, "beta": 108.96}, "sites": [["Na", "1a", 0, 0, 0], ["Na", "1e", 0.5, 0.5, 0], ["Pa", "1f", 0, 0.5, 0.5], ["Pu", "1g", 0.5, 0, 0.5], ["Se", "2m", 0.2414, 0, 0.7396], ["Se", "2n", 0.2467, 0.5, 0.2593]], "relaxed_in": "r²SCAN+rVV10", "starting_structure": "a calculated one from the Alexandria database"}, "ground_state": {"method": "r²SCAN+rVV10", "program": "dft", "energy_above_hull_meV_per_atom": 24, "band_gap_eV": 0.0, "band_gap_with_spin_orbit_eV": 0.0, "magnetic_order": "ferromagnetic", "kind_of_order_is_decided_in_this_method": false}, "notes_on_the_results": {"notes": ["It is a half-metal in HSE06: the minority spin has a gap of 3.13 eV, with the Fermi level about 2.9 eV above the gap's lower edge.", "HSE06's state is the lower of two that were found with the d or f orbitals filled differently, by 22 meV per atom.", "In r²SCAN+rVV10 it is a half-metal too.", "The remaining notes are on the crystal's structure and ground state.", "The magnetic order is undecided, since the lowest states are too close to rank with confidence."], "on_the_method": {"known_error": "In our tests HSE06 and r²SCAN disagreed on which magnets are half-metals, as on Co₂MnSi and Co₂FeSi, and we have no test of one spin's gap against measurement."}}, "run_times": {"this_property": ["HSE06 single point with band energies, 2 runs (8 atoms, 80 k-points, bands at 8 k-points, spin-polarised): 24 to 29 min each on 16 vCPUs (Intel Xeon).", "PBEsol+U single point, 3 runs (8 atoms, 12 k-points, spin-polarised): 22 to 42 s each on 4 vCPUs (Intel Xeon), summing to 89 s.", "PBEsol+U search for the lowest filling of the orbitals (8 atoms, 12 k-points, spin-polarised, light settings): 86 s on 4 vCPUs (Intel Xeon).", "HSE06 single point with band energies, with its SCF unconverged, 4 runs (8 atoms, 80 k-points, bands at 8 k-points, spin-polarised): 2.3 to 4.1 min each on 16 vCPUs (Intel Xeon), summing to 13 min.", "Together these used 18 vCPU-hours."]}}